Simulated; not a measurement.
{"material": "amorphous Al₅₅Y₃₁Si₁₄ oxide", "family": "silicate glasses and oxynitrides", "design": {"base": "Al", "second": "Y", "second_percent": 31, "third": "Si", "third_percent": 14, "fourth": null, "fourth_percent": 0, "nitrogen": 0}, "nominal_atomic_percent": {"Al": 21.4, "O": 61.09, "Si": 5.45, "Y": 12.06}, "method": "One cell of this glass, which learned potentials quenched from the melt and DFT then relaxed. One cell's values scatter about the glass's. Springs kept the hot anions from pairing. So fast a quench leaves more disorder than a real glass has, and the composition may really crystallise or unmix. VASP then calculated the cells in r²SCAN+rVV10 at one k-point, without spin. A cell counts as relaxed if no force is over 0.15 eV/Å. A learned potential proposes how the ions follow a strain or a field, and directions in which it slides are pinned. That can leave one cell's modulus a fifth too high. The moduli are Voigt's averages, an upper bound. Neighbours are counted within 1.32 times the cation's usual distance to its three nearest anions, and their means are over the cations. The mean bond length averages each kind of bond's median. The formation energy is from the elements' crystals and molecules, whose runs had their own cutoff and k-meshes, with no correction. The electrons' responses are plain r²SCAN's. The spectrum is of independent electrons on a finer mesh, with the empty bands raised by HSE06's shift. Tauc's line is fitted where α is 30,000 to 200,000 per cm, and no gap is given where it ends well below the cells' lowest transitions. The index is at 633 nm, from ε∞ in a finite field, with that spectrum's dispersion.", "check_against_measurements": {"summary": "Against measurements on dense films and bulk glasses of oxides and oxynitrides, this method's mean error, and its root-mean-square error in a change, were: density 1% low and 5% (45 cases); Young's modulus 18% low and 21% (29 cases); index 1% high and 3% (34 cases); dielectric constant κ 3% low and 37% (76 cases); Tauc gap 13% low and 23% (31 cases, and 1 with no value). Over amorphous materials of all sorts, they were 1% high and 2% for 50 bond lengths, and 1% high and 13% for 53 coordination numbers. No formation energy or thermal conductivity was compared.", "properties": {"density": {"bar": "met", "least_change_taken_as_resolved": "12%"}, "Young's modulus": {"bar": "missed, with an error in a change of 21% (23% among films), against a bar of 11% and 64% for predicting no change", "least_change_taken_as_resolved": "26%"}, "refractive index": {"bar": "missed, with an error in a change of 4.1% among films, against a bar of 3.5% and 19% for predicting no change", "least_change_taken_as_resolved": "7%"}, "dielectric constant κ": {"bar": "missed, with an error in a change of 37% (45% among films), against a bar of 15% and 90% for predicting no change", "least_change_taken_as_resolved": "45%"}, "Tauc gap": {"bar": "missed, with an error in a change of 23%, against a bar of 9% and 39% for predicting no change", "least_change_taken_as_resolved": "26%"}, "mean bond length": {"bar": "missed, with an error in a change of 2.7% among films, against a bar of 2% and 22% for predicting no change", "least_change_taken_as_resolved": "4%"}, "mean coordination number": {"bar": "missed, with an error in a change of 13% (15% among films), against a bar of 10% and 69% for predicting no change", "least_change_taken_as_resolved": "17%"}}}, "atoms_in_the_cell": {"Al": 22, "O": 61, "Si": 5, "Y": 12}, "density_g_per_cm3": 3.817, "youngs_modulus_gpa": 130.362, "mean_coordination": 5.103, "mean_bond_length_angstrom": 1.997, "formation_energy_ev_per_atom": -3.401, "static_dielectric_constant": 10.189, "refractive_index": 1.759, "tauc_gap_ev": 6.142, "bulk_modulus_gpa": 92.845, "shear_modulus_gpa": 51.486, "electronic_dielectric_constant": 3.038, "hse06_gap_between_levels_at_gamma_ev": 5.392, "failures": [], "structure_from_the_learned_potential": {"cubic_cell_side_angstrom": 10.702, "positions_angstrom": {"Al": [[1.899, 3.198, 7.377], [4.078, 1.264, 8.546], [8.139, 7.311, 3.052], [4.378, 4.706, 7.965], [0.409, 1.89, 0.572], [2.44, 7.573, 0.158], [5.422, 1.836, 0.925], [2.803, 0.992, 2.474], [9.737, 0.749, 3.571], [5.329, 7.223, 6.223], [9.392, 5.26, 3.86], [2.176, 9.338, 8.039], [8.657, 9.19, 5.28], [9.91, 3.499, 5.846], [4.946, 8.929, 9.185], [6.008, 4.838, 2.736], [4.938, 7.583, 1.33], [6.347, 0.48, 6.536], [6.367, 2.802, 7.736], [1.464, 6.177, 8.678], [2.574, 5.597, 5.887], [7.96, 1.447, 9.876]], "O": [[8.791, 4.512, 6.945], [4.148, 8.057, 10.521], [7.044, 6.612, 6.149], [1.413, 6.428, 6.883], [6.967, 1.001, 0.547], [6.281, 4.606, 7.609], [0.924, 8.26, 0.94], [2.454, 1.583, 4.127], [6.086, 3.259, 4.042], [1.873, 5.946, 10.564], [2.5, 4.561, 8.319], [2.009, 2.166, 1.436], [4.552, 1.048, 2.279], [8.582, 3.631, 4.488], [4.59, 2.97, 7.394], [7.942, 1.251, 3.708], [4.31, 1.994, 10.198], [8.883, 0.298, 8.923], [5.81, 6.092, 1.372], [3.687, 10.145, 8.682], [5.845, 8.931, 1.872], [7.783, 6.317, 8.664], [0.38, 0.052, 0.067], [3.323, 7.183, 1.989], [9.374, 2.138, 10.696], [0.929, 3.046, 10.016], [1.827, 10.257, 2.296], [7.383, 9.868, 6.295], [9.814, 10.056, 2.176], [4.548, 5.288, 3.624], [5.456, 8.101, 7.742], [10.437, 1.975, 4.874], [9.655, 7.02, 3.923], [8.466, 7.497, 1.358], [10.34, 1.924, 2.304], [7.481, 2.924, 9.081], [7.681, 8.823, 3.834], [9.438, 8.218, 6.52], [0.029, 4.75, 4.929], [5.887, 1.002, 8.128], [7.615, 5.579, 3.217], [6.576, 9.207, 9.791], [2.561, 1.565, 7.512], [5.099, 0.635, 5.362], [6.188, 3.495, 1.403], [4.88, 8.127, 4.845], [10.082, 10.154, 4.811], [2.014, 7.909, 9.048], [7.184, 2.115, 6.194], [0.173, 2.896, 7.233], [8.68, 4.73, 0.16], [2.484, 4.665, 2.277], [9.513, 8.776, 9.835], [10.518, 5.797, 9.119], [2.437, 3.828, 5.735], [0.632, 10.282, 8.255], [1.924, 9.315, 6.29], [4.18, 5.865, 6.598], [4.596, 4.855, 9.685], [2.284, 6.393, 4.331], [10.152, 4.704, 2.335]], "Si": [[10.21, 10.164, 9.398], [7.574, 5.549, 7.238], [3.17, 5.923, 3.038], [7.409, 2.524, 4.59], [0.551, 9.749, 1.476]], "Y": [[0.985, 0.598, 6.094], [10.171, 6.369, 0.516], [1.051, 3.368, 3.42], [7.736, 9.466, 0.883], [0.551, 7.748, 5.408], [4.182, 2.573, 5.057], [5.621, 9.743, 3.87], [7.851, 8.453, 8.116], [9.746, 3.819, 9.056], [2.804, 3.915, 0.056], [6.62, 5.15, 10.271], [8.571, 3.251, 1.717]]}}, "structure_relaxed_by_dft": {"cubic_cell_side_angstrom": 10.65, "positions_angstrom": {"Al": [[1.577, 2.93, 8.14], [4.088, 1.252, 8.552], [8.116, 7.287, 3.035], [4.277, 4.614, 7.852], [0.409, 1.881, 0.549], [2.452, 7.533, 0.159], [5.431, 1.859, 0.956], [2.806, 0.987, 2.444], [9.711, 0.724, 3.55], [5.204, 7.163, 6.141], [9.396, 5.239, 3.839], [2.184, 9.315, 8.003], [8.653, 9.147, 5.259], [9.883, 3.454, 5.823], [4.932, 8.848, 9.125], [5.994, 4.837, 2.793], [4.909, 7.625, 1.385], [6.339, 0.45, 6.556], [6.307, 2.772, 7.688], [1.464, 6.158, 8.634], [2.419, 5.458, 5.856], [7.925, 1.51, 9.81]], "O": [[8.701, 4.473, 6.836], [4.158, 8.001, 10.482], [6.953, 6.608, 6.057], [1.346, 6.403, 6.862], [6.996, 1.069, 0.581], [6.155, 4.511, 7.321], [0.92, 8.204, 0.916], [2.446, 1.466, 4.116], [6.084, 3.247, 4.018], [1.91, 5.893, 10.51], [2.427, 4.49, 8.219], [1.993, 2.189, 1.424], [4.555, 1.102, 2.31], [8.58, 3.577, 4.417], [4.519, 2.844, 7.401], [7.902, 1.191, 3.705], [4.31, 1.996, 10.203], [8.823, 0.326, 8.906], [5.761, 6.12, 1.453], [3.705, 10.087, 8.668], [5.818, 8.998, 1.853], [7.694, 6.141, 8.56], [0.356, 0.059, 0.048], [3.294, 7.189, 2.008], [9.372, 2.247, 10.575], [1.041, 2.948, 9.842], [1.869, 10.196, 2.203], [7.391, 9.81, 6.289], [9.783, 9.972, 2.171], [4.57, 5.332, 3.686], [5.401, 8.027, 7.668], [10.408, 1.959, 4.85], [9.682, 6.998, 3.812], [8.377, 7.463, 1.327], [10.283, 1.881, 2.263], [7.369, 3.0, 9.064], [7.664, 8.779, 3.832], [9.398, 8.119, 6.468], [0.037, 4.745, 4.947], [5.924, 0.982, 8.16], [7.623, 5.549, 3.216], [6.564, 9.105, 9.721], [2.471, 1.505, 7.693], [5.065, 0.61, 5.412], [6.123, 3.531, 1.412], [4.82, 8.087, 4.751], [10.095, 10.086, 4.788], [2.035, 7.876, 9.007], [7.172, 2.079, 6.176], [0.055, 2.853, 7.293], [8.596, 4.763, 0.214], [2.568, 4.655, 2.284], [9.448, 8.72, 9.763], [10.467, 5.826, 9.139], [2.44, 3.785, 5.379], [0.615, 10.205, 8.189], [1.984, 9.304, 6.251], [4.048, 5.823, 6.549], [4.596, 4.829, 9.56], [2.235, 6.393, 4.325], [10.163, 4.658, 2.316]], "Si": [[10.143, 10.105, 9.32], [7.442, 5.473, 7.082], [3.187, 5.939, 3.085], [7.395, 2.487, 4.575], [0.558, 9.695, 1.441]], "Y": [[1.12, 0.663, 6.007], [10.136, 6.347, 0.605], [1.123, 3.367, 3.458], [7.717, 9.452, 0.845], [0.6, 7.761, 5.354], [4.161, 2.579, 5.021], [5.614, 9.738, 3.879], [7.819, 8.317, 8.043], [9.499, 3.98, 8.969], [2.913, 3.952, 0.145], [6.548, 5.217, 10.304], [8.529, 3.235, 1.736]]}}, "run_times": ["melt and quench on the learned potential PET-MAD-S 1.6 (with VASP's single points, to correct its pressure), 6 runs (98 to 103 atoms): 3,946 to 10,079 s each on 4 vCPUs (AMD EPYC, Intel Xeon).", "r²SCAN+rVV10 relaxation in VASP, 6 runs (98 to 103 atoms): 182 to 971 s each on 16 vCPUs (AMD EPYC, Intel Xeon).", "r²SCAN response to a field in VASP, 4 runs (98 to 103 atoms): 651 to 2,184 s each on 16 vCPUs (AMD EPYC, Intel Xeon).", "r²SCAN+rVV10 force constants in VASP, 4 runs (98 to 103 atoms): 382 to 686 s each on 16 vCPUs (AMD EPYC, Intel Xeon).", "r²SCAN+rVV10 elastic constants in VASP, 6 runs (98 to 103 atoms): 591 to 958 s each on 16 vCPUs (AMD EPYC, Intel Xeon).", "HSE06 levels in VASP, 4 runs (98 to 103 atoms): 174 to 217 s each on 16 vCPUs (AMD EPYC, Intel Xeon).", "r²SCAN optical spectrum in VASP, 4 runs (98 to 103 atoms): 581 to 638 s each on 16 vCPUs (AMD EPYC, Intel Xeon)."]}